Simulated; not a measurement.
{"subject": "A step of wet etching: the Si–O bond of SiF₃–OSi(OH)₂F, attacked in water by water, with 3 further water molecules", "context": "The cluster is a free molecule that stands for one site of SiO₂, with no lattice to hold it. The etchant is met in rinses and every aqueous bath. Clusters and etchants are crossed systematically, so this needn't be a workable etch, and one step's rate isn't a film's etch rate.", "cluster_smiles": "O[Si](O)(F)[O:2][Si:1](F)(F)F", "etchant_smiles": "[OH2:3]", "numbered_atoms": "1 is the centre, 2 leaves it, and 3 or an atom like it attacks. Protons on N, O, S and halogens are free to move, so the names are of the starting forms.", "total_charge": 0, "method": {"search": "A learned potential (OrbMol-v2), with a correction for the solvent that we fitted to DFT, searched at random for the complexes, intermediates and saddles, with protons passing directly or by way of the other molecules. It kept only paths on which the named etchant breaks the named bond, though a water may bind the centre too, and which leave the cluster's other bonds whole. So an attack by another of the molecules, on another bond or on a capping group may be faster. Most of that search ran on a quicker network that we taught to copy the potential, which then refined the lowest. All structures are closed shells, so no path by way of radicals, or of the solid's own electrons and holes, was searched.", "structures_and_vibrations": "B3LYP-D4 in PySCF, in a C-PCM continuum of water with SMD's radii (but at least 2 Å for metals), then converged the lowest candidates, followed each saddle downhill to both its ends by relaxations in short steps, and gave the vibrations, by differences of its forces. Its basis is def2-SVP on H to F, and def2-TZVP on heavier atoms without the main groups' f functions, with diffuse functions on N, chalcogens and halogens. Every structure, vibration and energy here is from DFT or beyond. ", "energies": "Final energies are single points by PySCF, in the def2-TZVPD basis with density fitting, in SMD's continuum of water at 25 °C, with SMD18's radii for Br and I and at least 2 Å for each metal. Elements past Kr have def2's scalar-relativistic core potentials, and there is no other relativity, no spin–orbit coupling and no counterpoise correction. The second continuum is C-PCM, with 1.2 times the van der Waals radii (1.32 Å for H, and at least 2.4 Å for metals) and no surface tensions. The values in a vacuum are on the same structures. There most ions with two or more negative charges don't bind their last electrons, which only the basis holds in. CCSD(T) is a composite estimate of its basis limit in a vacuum, with ωB97M-V's solvation energy added: Hartree–Fock in quadruple zeta, MP2's correlation extrapolated from triple and quadruple zeta (both by PySCF), and Psi4's DLPNO-CCSD(T) less its local MP2 in triple zeta, with its normal cut-offs, but for a tight one on pairs and looser ones on triples. The bases are jun-cc-pV(n+d)Z for H, B to F and Al to Cl, cc-pwCVnZ for the d block, and aug-cc-pwCVnZ less its highest diffuse shell for the heavier p block, with core potentials from Cu on. The d block's outer cores and the heavier p block's d shells are correlated, and other cores are frozen. On 14 small reactions of ours, the local approximation was 0.014 eV (0.6% of their mean size) from canonical CCSD(T) on average, and at most 0.04 eV (3%), and bound every complex a little too weakly.", "charges_and_bond_orders": "Charges, Wiberg's bond orders (both in intrinsic atomic orbitals) and frontier levels are ωB97M-V's in SMD. Atoms are numbered by their lines in that point's own structure, and angles are in degrees.", "free_energies": "A free energy adds to each method's energy the zero-point and thermal terms of a rigid rotor and harmonic oscillator, with Grimme's free-rotor entropy for soft modes, at 1 mol/L. Each state is the lowest arrangement that was found for it, with no symmetry number or entropy of conformers, so values are for one bond. Changes of conformer and of hydrogen bonds, the moves of protons away from an intermediate's centre or within the reactants' and products' complexes, and a metal's uptake of water are all taken to be fast.", "barriers_and_rates": "The barrier is the largest rise in free energy along the path, from the separate reactants, their complex, or any intermediate that is reached before that rise's top. B3LYP-D4, with estimated thermal terms, judges which minima off the path are so reached. But where such a minimum seemed deep enough to raise the barrier, and its way in lay within about 30 kJ/mol of that top, ωB97M-V at 25 °C settles it for all methods. Every method's barrier is along the path that is lowest by ωB97M-V, which needn't be its own lowest. Rates are Eyring's, with no tunnelling or recrossing. The continuum is that of pure water at 25 °C at every temperature, which is a rough stand-in for a hot or concentrated bath, and its own entropy is counted in the energy. Bringing molecules together costs a gas's entropy here, so a barrier from the separate reactants probably grows too fast with temperature, by roughly 15 kJ/mol in 100 K, and these rates give no reliable activation energy."}, "known_errors": "These calculations missed their check against measurements, in every method. On 31 measured rates of molecules in water, ωB97M-V's barriers are 13 kJ/mol (17%) off on average, which is over a hundredfold in rate. It orders 49 of 53 clearly different pairs of molecules' rates rightly, but its differences are about as far off as the measured ones are large. Against 19 etch rates of Si, Ge and their compounds, each taken as one site's barrier, it's 27 kJ/mol (30%) off, and orders only 16 of 21 clear pairs rightly, so it doesn't predict selectivities. Its 22 activation energies are 30 kJ/mol (51%) too low on average. No molecule tested an oxidation, fluoride's attack on Si, or any bond of Si or Ge but Si–O, and nothing tested HfO₂, ZrO₂, a low-k film or any III–V compound but AlN. For Si–O bonds, ωB97M-V's barriers are 13 kJ/mol (19%) too high on average for four methylsiloxanes with H₃O⁺ and OH⁻, but 30 (30%) too low against six etch rates of silica. In our own tests, three new searches in place of the one, with an earlier and less thorough way of following them up, moved 102 barriers by 4 kJ/mol (6%) on average, 13 of them by over 10, and by at most 26. Converging and vibrating the structures again in a triple-zeta basis on every atom moved 21 smaller cases' barriers by 1.2 kJ/mol (1.4%) on average, and by at most 4. The forces leave out the grid's response. Adding it, on a finer grid, moved 34 structures' free energies by 0.3 kJ/mol on average (0.4% of a typical barrier), and by at most 3.", "separate_reactants": {"about": "The zero of every level is the cluster alone at 1 mol/L, and the etchant together with its waters at 13.8 mol/L, which is pure water's 55.3 shared among such clusters, each in the continuum.", "cluster": {"centre": "Si6", "centre's_charge": 2.17, "centre's_neighbours": [{"atoms": "Si6–O5", "group": "O(Si), which leaves", "length_ang": 1.58, "bond_order": 0.77, "charge": -1.03, "hydrogen_bonds_accepted": 0}, {"atoms": "Si6–F7", "group": "F", "length_ang": 1.582, "bond_order": 0.67, "charge": -0.56, "hydrogen_bonds_accepted": 0, "angle_from_the_leaving_atom": 112}, {"atoms": "Si6–F8", "group": "F", "length_ang": 1.582, "bond_order": 0.67, "charge": -0.56, "hydrogen_bonds_accepted": 0, "angle_from_the_leaving_atom": 112}, {"atoms": "Si6–F9", "group": "F", "length_ang": 1.581, "bond_order": 0.67, "charge": -0.56, "hydrogen_bonds_accepted": 0, "angle_from_the_leaving_atom": 111}], "highest_filled_eV": -12.473, "lowest_empty_eV": 0.453, "imaginary_modes_counted_as_real_per_cm": ["12i"]}, "etchant_with_its_waters": {"molecules": "4 H₂O", "highest_filled_eV": -11.552}}, "mechanism": "associative: the centre takes a new group, and the bond breaks afterwards", "lowest_path_found": [{"point": "the reactants' complex", "molecules": "Si₂H₂O₃F₄ + 4 H₂O", "free_energy_at_25_C_kJ_per_mol": {"ωB97M-V": 8.3, "PBE0-D3(BJ)": 5.9, "r²SCAN-D4": 1.8, "LC-ωPBE-D3(BJ)": 12.0, "ωB97M-V in C-PCM": 7.5}, "energy_without_thermal_terms_by_ωB97M-V_kJ_per_mol": -49.9, "centre": "Si6", "centre's_charge": 2.14, "centre's_neighbours": [{"atoms": "Si6–O5", "group": "O(Si), which leaves", "length_ang": 1.578, "bond_order": 0.78, "charge": -1.02, "hydrogen_bonds_accepted": 0}, {"atoms": "Si6–F7", "group": "F", "length_ang": 1.593, "bond_order": 0.65, "charge": -0.57, "hydrogen_bonds_accepted": 0, "angle_from_the_leaving_atom": 108}, {"atoms": "Si6–F8", "group": "F", "length_ang": 1.584, "bond_order": 0.66, "charge": -0.56, "hydrogen_bonds_accepted": 0, "angle_from_the_leaving_atom": 115}, {"atoms": "Si6–F9", "group": "F", "length_ang": 1.583, "bond_order": 0.66, "charge": -0.56, "hydrogen_bonds_accepted": 0, "angle_from_the_leaving_atom": 114}]}, {"point": "saddle 1", "what": "Between the two ends of its descents, Si6–O11 forms.", "unstable_mode_per_cm": "148i", "that_mode_mostly_changes": ["Si6–O11"], "free_energy_at_25_C_kJ_per_mol": {"ωB97M-V": 15.4, "PBE0-D3(BJ)": 14.9, "r²SCAN-D4": 10.6, "LC-ωPBE-D3(BJ)": 18.9, "ωB97M-V in C-PCM": 18.1}, "energy_without_thermal_terms_by_ωB97M-V_kJ_per_mol": -49.5, "centre": "Si6", "centre's_charge": 2.09, "centre's_neighbours": [{"atoms": "Si6–O5", "group": "O(Si), which leaves", "length_ang": 1.596, "bond_order": 0.74, "charge": -1.02, "hydrogen_bonds_accepted": 0}, {"atoms": "Si6–F7", "group": "F", "length_ang": 1.599, "bond_order": 0.64, "charge": -0.57, "hydrogen_bonds_accepted": 0, "angle_from_the_leaving_atom": 119}, {"atoms": "Si6–F8", "group": "F", "length_ang": 1.598, "bond_order": 0.64, "charge": -0.57, "hydrogen_bonds_accepted": 0, "angle_from_the_leaving_atom": 119}, {"atoms": "Si6–F9", "group": "F", "length_ang": 1.624, "bond_order": 0.6, "charge": -0.6, "hydrogen_bonds_accepted": 0, "angle_from_the_leaving_atom": 101}, {"atoms": "Si6–O11", "group": "OH₂", "length_ang": 2.25, "bond_order": 0.23, "charge": -0.7, "hydrogen_bonds_accepted": 1, "angle_from_the_leaving_atom": 84}]}, {"point": "intermediate 1", "what": "an adduct", "molecules": "Si₂H₄O₄F₄ + 3 H₂O", "free_energy_at_25_C_kJ_per_mol": {"ωB97M-V": -2.2, "PBE0-D3(BJ)": -3.2, "r²SCAN-D4": -6.6, "LC-ωPBE-D3(BJ)": -4.7, "ωB97M-V in C-PCM": 7.0}, "energy_without_thermal_terms_by_ωB97M-V_kJ_per_mol": -65.9, "centre": "Si6", "centre's_charge": 2.05, "centre's_neighbours": [{"atoms": "Si6–O5", "group": "O(Si), which leaves", "length_ang": 1.63, "bond_order": 0.69, "charge": -1.03, "hydrogen_bonds_accepted": 0}, {"atoms": "Si6–F7", "group": "F", "length_ang": 1.664, "bond_order": 0.56, "charge": -0.63, "hydrogen_bonds_accepted": 0, "angle_from_the_leaving_atom": 95}, {"atoms": "Si6–F8", "group": "F", "length_ang": 1.627, "bond_order": 0.6, "charge": -0.6, "hydrogen_bonds_accepted": 0, "angle_from_the_leaving_atom": 118}, {"atoms": "Si6–F9", "group": "F", "length_ang": 1.626, "bond_order": 0.6, "charge": -0.6, "hydrogen_bonds_accepted": 0, "angle_from_the_leaving_atom": 117}, {"atoms": "Si6–O13", "group": "OH₂", "length_ang": 1.861, "bond_order": 0.43, "charge": -0.72, "hydrogen_bonds_accepted": 0, "angle_from_the_leaving_atom": 94}]}, {"point": "saddle 2", "what": "Between the two ends of its descents, H21 moves from O12 to O10.", "unstable_mode_per_cm": "516i", "that_mode_mostly_changes": ["O10–H21", "O12–H21"], "free_energy_at_25_C_kJ_per_mol": {"ωB97M-V": 3.2, "PBE0-D3(BJ)": -0.1, "r²SCAN-D4": -6.2, "LC-ωPBE-D3(BJ)": -0.8, "ωB97M-V in C-PCM": 13.0}, "energy_without_thermal_terms_by_ωB97M-V_kJ_per_mol": -49.9, "centre": "Si6", "centre's_charge": 2.04, "centre's_neighbours": [{"atoms": "Si6–O5", "group": "O(Si), which leaves", "length_ang": 1.65, "bond_order": 0.66, "charge": -1.03, "hydrogen_bonds_accepted": 0}, {"atoms": "Si6–F7", "group": "F", "length_ang": 1.628, "bond_order": 0.61, "charge": -0.6, "hydrogen_bonds_accepted": 0, "angle_from_the_leaving_atom": 123}, {"atoms": "Si6–F8", "group": "F", "length_ang": 1.632, "bond_order": 0.6, "charge": -0.6, "hydrogen_bonds_accepted": 0, "angle_from_the_leaving_atom": 121}, {"atoms": "Si6–F9", "group": "F", "length_ang": 1.684, "bond_order": 0.54, "charge": -0.63, "hydrogen_bonds_accepted": 0, "angle_from_the_leaving_atom": 93}, {"atoms": "Si6–O12", "group": "OH₂", "length_ang": 1.799, "bond_order": 0.49, "charge": -0.78, "hydrogen_bonds_accepted": 0, "angle_from_the_leaving_atom": 87}], "other_changing_bonds": [{"atoms": "O10–H21", "length_ang": 1.213, "bond_order": 0.41}, {"atoms": "O12–H21", "length_ang": 1.203, "bond_order": 0.42}]}, {"point": "intermediate 2", "what": "an adduct", "molecules": "Si₂H₃O₄F₄⁻ + H₃O⁺ + 2 H₂O", "free_energy_at_25_C_kJ_per_mol": {"ωB97M-V": 2.0, "PBE0-D3(BJ)": -2.2, "r²SCAN-D4": -7.1, "LC-ωPBE-D3(BJ)": -1.0, "ωB97M-V in C-PCM": 16.4}, "energy_without_thermal_terms_by_ωB97M-V_kJ_per_mol": -67.9, "centre": "Si6", "centre's_charge": 2.02, "centre's_neighbours": [{"atoms": "Si6–O5", "group": "O(Si), which leaves", "length_ang": 1.658, "bond_order": 0.65, "charge": -1.02, "hydrogen_bonds_accepted": 0}, {"atoms": "Si6–F7", "group": "F", "length_ang": 1.715, "bond_order": 0.48, "charge": -0.62, "hydrogen_bonds_accepted": 1, "angle_from_the_leaving_atom": 92}, {"atoms": "Si6–F8", "group": "F", "length_ang": 1.634, "bond_order": 0.61, "charge": -0.6, "hydrogen_bonds_accepted": 0, "angle_from_the_leaving_atom": 117}, {"atoms": "Si6–F9", "group": "F", "length_ang": 1.696, "bond_order": 0.52, "charge": -0.65, "hydrogen_bonds_accepted": 0, "angle_from_the_leaving_atom": 93}, {"atoms": "Si6–O13", "group": "OH", "length_ang": 1.686, "bond_order": 0.66, "charge": -0.86, "hydrogen_bonds_accepted": 1, "angle_from_the_leaving_atom": 120}]}, {"point": "saddle 3", "what": "Between the two ends of its descents, H20 moves from O11 to O5.", "unstable_mode_per_cm": "306i", "that_mode_mostly_changes": ["O11–H20", "O5–H20"], "free_energy_at_25_C_kJ_per_mol": {"ωB97M-V": 19.3, "PBE0-D3(BJ)": 18.2, "r²SCAN-D4": 10.1, "LC-ωPBE-D3(BJ)": 17.9, "ωB97M-V in C-PCM": 29.0}, "energy_without_thermal_terms_by_ωB97M-V_kJ_per_mol": -36.6, "note": "By ωB97M-V, with the thermal terms, it lies under a neighbouring minimum, and so is no barrier from that side.", "centre": "Si6", "centre's_charge": 2.03, "centre's_neighbours": [{"atoms": "Si6–O5", "group": "OH(Si), which leaves", "length_ang": 1.906, "bond_order": 0.39, "charge": -0.91, "hydrogen_bonds_accepted": 0}, {"atoms": "Si6–F7", "group": "F", "length_ang": 1.626, "bond_order": 0.6, "charge": -0.6, "hydrogen_bonds_accepted": 0, "angle_from_the_leaving_atom": 85}, {"atoms": "Si6–F8", "group": "F", "length_ang": 1.635, "bond_order": 0.58, "charge": -0.59, "hydrogen_bonds_accepted": 0, "angle_from_the_leaving_atom": 85}, {"atoms": "Si6–F9", "group": "F", "length_ang": 1.662, "bond_order": 0.56, "charge": -0.63, "hydrogen_bonds_accepted": 0, "angle_from_the_leaving_atom": 174}, {"atoms": "Si6–O12", "group": "OH", "length_ang": 1.628, "bond_order": 0.78, "charge": -0.93, "hydrogen_bonds_accepted": 0, "angle_from_the_leaving_atom": 92}], "other_changing_bonds": [{"atoms": "O5–H20", "length_ang": 1.152, "bond_order": 0.47}, {"atoms": "O11–H20", "length_ang": 1.273, "bond_order": 0.36}]}, {"point": "intermediate 3", "what": "an adduct", "molecules": "Si₂H₄O₄F₄ + 3 H₂O", "free_energy_at_25_C_kJ_per_mol": {"ωB97M-V": 20.0, "PBE0-D3(BJ)": 20.0, "r²SCAN-D4": 12.8, "LC-ωPBE-D3(BJ)": 19.9, "ωB97M-V in C-PCM": 27.2}, "energy_without_thermal_terms_by_ωB97M-V_kJ_per_mol": -38.3, "centre": "Si6", "centre's_charge": 2.04, "centre's_neighbours": [{"atoms": "Si6–O5", "group": "OH(Si), which leaves", "length_ang": 1.957, "bond_order": 0.36, "charge": -0.88, "hydrogen_bonds_accepted": 0}, {"atoms": "Si6–F7", "group": "F", "length_ang": 1.62, "bond_order": 0.61, "charge": -0.59, "hydrogen_bonds_accepted": 0, "angle_from_the_leaving_atom": 84}, {"atoms": "Si6–F8", "group": "F", "length_ang": 1.628, "bond_order": 0.59, "charge": -0.58, "hydrogen_bonds_accepted": 0, "angle_from_the_leaving_atom": 84}, {"atoms": "Si6–F9", "group": "F", "length_ang": 1.654, "bond_order": 0.56, "charge": -0.62, "hydrogen_bonds_accepted": 0, "angle_from_the_leaving_atom": 174}, {"atoms": "Si6–O12", "group": "OH", "length_ang": 1.623, "bond_order": 0.79, "charge": -0.93, "hydrogen_bonds_accepted": 0, "angle_from_the_leaving_atom": 91}]}, {"point": "saddle 4", "what": "Between the two ends of its descents, Si6–O5 breaks.", "unstable_mode_per_cm": "120i", "that_mode_mostly_changes": ["O5–Si6"], "free_energy_at_25_C_kJ_per_mol": {"ωB97M-V": 20.5, "PBE0-D3(BJ)": 22.1, "r²SCAN-D4": 15.4, "LC-ωPBE-D3(BJ)": 23.1, "ωB97M-V in C-PCM": 25.4}, "energy_without_thermal_terms_by_ωB97M-V_kJ_per_mol": -37.1, "centre": "Si6", "centre's_charge": 2.06, "centre's_neighbours": [{"atoms": "Si6–O5", "group": "OH(Si), which leaves", "length_ang": 2.171, "bond_order": 0.25, "charge": -0.89, "hydrogen_bonds_accepted": 0}, {"atoms": "Si6–F7", "group": "F", "length_ang": 1.606, "bond_order": 0.62, "charge": -0.58, "hydrogen_bonds_accepted": 0, "angle_from_the_leaving_atom": 81}, {"atoms": "Si6–F8", "group": "F", "length_ang": 1.612, "bond_order": 0.61, "charge": -0.58, "hydrogen_bonds_accepted": 0, "angle_from_the_leaving_atom": 81}, {"atoms": "Si6–F9", "group": "F", "length_ang": 1.633, "bond_order": 0.59, "charge": -0.61, "hydrogen_bonds_accepted": 0, "angle_from_the_leaving_atom": 174}, {"atoms": "Si6–O12", "group": "OH", "length_ang": 1.607, "bond_order": 0.82, "charge": -0.93, "hydrogen_bonds_accepted": 0, "angle_from_the_leaving_atom": 88}]}, {"point": "the products' complex", "molecules": "SiH₂O₂F₃⁻ + SiH₃O₃F + H₃O⁺ + H₂O", "free_energy_at_25_C_kJ_per_mol": {"ωB97M-V": 13.2, "PBE0-D3(BJ)": 9.1, "r²SCAN-D4": 1.8, "LC-ωPBE-D3(BJ)": 9.5, "ωB97M-V in C-PCM": 26.5}, "energy_without_thermal_terms_by_ωB97M-V_kJ_per_mol": -51.7, "centre": "Si6", "centre's_charge": 2.02, "centre's_neighbours": [{"atoms": "Si6–O5", "group": "OH(Si), which leaves", "length_ang": 3.789, "bond_order": 0, "charge": -0.91, "hydrogen_bonds_accepted": 1}, {"atoms": "Si6–F7", "group": "F", "length_ang": 1.693, "bond_order": 0.52, "charge": -0.65, "hydrogen_bonds_accepted": 0}, {"atoms": "Si6–F8", "group": "F", "length_ang": 1.633, "bond_order": 0.6, "charge": -0.6, "hydrogen_bonds_accepted": 0}, {"atoms": "Si6–F9", "group": "F", "length_ang": 1.708, "bond_order": 0.48, "charge": -0.61, "hydrogen_bonds_accepted": 1}, {"atoms": "Si6–O11", "group": "OH", "length_ang": 1.674, "bond_order": 0.68, "charge": -0.87, "hydrogen_bonds_accepted": 1}, {"atoms": "Si6–O12", "group": "OH", "length_ang": 1.682, "bond_order": 0.66, "charge": -0.85, "hydrogen_bonds_accepted": 1}]}], "barrier": {"at_25_C_kJ_per_mol": {"ωB97M-V": 22.7, "PBE0-D3(BJ)": 25.3, "r²SCAN-D4": 22.6, "LC-ωPBE-D3(BJ)": 27.8, "ωB97M-V in C-PCM": 29.0}, "range_over_the_methods_kJ_per_mol": 6.4, "that_range_as_percent_of_ωB97M-V's_barrier": 28, "by_ωB97M-V_it_runs": "from intermediate 1 to saddle 4", "its_parts_by_ωB97M-V_kJ_per_mol": {"energy_in_a_vacuum": 13.3, "the_continuum": 15.6, "zero_point_energy": -5.9, "thermal_enthalpy": -1.0, "minus_T_times_entropy": 0.7}, "the_same_rise_by_the_structures'_B3LYP-D4_kJ_per_mol": 28.6}, "rates": [{"celsius": 25, "barrier_by_ωB97M-V_kJ_per_mol": 22.7, "log10_of_the_rate_per_second_in_pure_water": {"ωB97M-V": 8.8, "PBE0-D3(BJ)": 8.4, "r²SCAN-D4": 8.8, "LC-ωPBE-D3(BJ)": 7.9, "ωB97M-V in C-PCM": 7.7}}, {"celsius": 80, "barrier_by_ωB97M-V_kJ_per_mol": 30.7, "log10_of_the_rate_per_second_in_pure_water": {"ωB97M-V": 8.3, "PBE0-D3(BJ)": 8.1, "r²SCAN-D4": 9.1, "LC-ωPBE-D3(BJ)": 7.9, "ωB97M-V in C-PCM": 7.0}}, {"celsius": 160, "barrier_by_ωB97M-V_kJ_per_mol": 45.6, "log10_of_the_rate_per_second_in_pure_water": {"ωB97M-V": 7.5, "PBE0-D3(BJ)": 7.3, "r²SCAN-D4": 8.1, "LC-ωPBE-D3(BJ)": 7.1, "ωB97M-V in C-PCM": 6.3}}], "another_path": {"mechanism": "associative: the centre takes a new group, and the bond breaks afterwards", "points": ["the reactants' complex", "saddle 1", "intermediate 1", "saddle 2", "intermediate 2", {"point": "saddle 5", "what": "Between the two ends of its descents, Si6–O5 breaks and H20 moves from O11 to O5.", "unstable_mode_per_cm": "323i", "that_mode_mostly_changes": ["O11–H20", "O5–H20"], "free_energy_at_25_C_kJ_per_mol": {"ωB97M-V": 26.1, "PBE0-D3(BJ)": 25.4, "r²SCAN-D4": 17.3, "LC-ωPBE-D3(BJ)": 25.4, "ωB97M-V in C-PCM": 34.5}, "energy_without_thermal_terms_by_ωB97M-V_kJ_per_mol": -29.0, "centre": "Si6", "centre's_charge": 2.03, "centre's_neighbours": [{"atoms": "Si6–O5", "group": "OH(Si), which leaves", "length_ang": 1.923, "bond_order": 0.38, "charge": -0.91, "hydrogen_bonds_accepted": 0}, {"atoms": "Si6–F7", "group": "F", "length_ang": 1.624, "bond_order": 0.6, "charge": -0.6, "hydrogen_bonds_accepted": 0, "angle_from_the_leaving_atom": 85}, {"atoms": "Si6–F8", "group": "F", "length_ang": 1.624, "bond_order": 0.6, "charge": -0.59, "hydrogen_bonds_accepted": 0, "angle_from_the_leaving_atom": 86}, {"atoms": "Si6–F9", "group": "F", "length_ang": 1.664, "bond_order": 0.55, "charge": -0.63, "hydrogen_bonds_accepted": 0, "angle_from_the_leaving_atom": 176}, {"atoms": "Si6–O12", "group": "OH", "length_ang": 1.631, "bond_order": 0.78, "charge": -0.93, "hydrogen_bonds_accepted": 0, "angle_from_the_leaving_atom": 91}], "other_changing_bonds": [{"atoms": "O5–H20", "length_ang": 1.152, "bond_order": 0.47}, {"atoms": "O11–H20", "length_ang": 1.274, "bond_order": 0.36}]}, "the products' complex"], "barrier_at_25_C_kJ_per_mol": {"ωB97M-V": 28.3, "PBE0-D3(BJ)": 28.5, "r²SCAN-D4": 24.4, "LC-ωPBE-D3(BJ)": 30.1, "ωB97M-V in C-PCM": 34.5}}, "net_reaction": {"about": "That bond's reaction with the neutral reagent, between separate molecules in the continuum with no explicit water, each at 1 mol/L but for water, which is pure. Against eight measured equilibria, ωB97M-V's net reactions are 28 kJ/mol (109%) too favourable for the four in which HF replaces a borate's OH, and 6 (47%) off on average for the rest.", "smiles": "O + O[Si](O)(F)O[Si](F)(F)F >> O[Si](F)(F)F + O[Si](O)(O)F", "free_energy_at_25_C_kJ_per_mol": {"ωB97M-V": -4.3, "PBE0-D3(BJ)": -3.7, "r²SCAN-D4": -4.2, "LC-ωPBE-D3(BJ)": -2.7, "CCSD(T)": -1.4, "ωB97M-V in C-PCM": -3.3}, "energy_without_thermal_terms_by_ωB97M-V_kJ_per_mol": 13.5}, "other_saddles_or_held_points": {"about": "These are the structures' own B3LYP-D4 energies, with no thermal terms, above the reactants' complex. None is on the paths above.", "list": [{"between": ["intermediate 2", "an adduct"], "is_a_saddle": true, "energy_kJ_per_mol": 19.6, "changing_bonds_ang": ["Si–O 2.94"]}, {"between": ["the products' complex", "an adduct"], "is_a_saddle": true, "energy_kJ_per_mol": 34.0, "changing_bonds_ang": ["O–Si 2.25"]}, {"between": ["an adduct", "an adduct"], "is_a_saddle": true, "energy_kJ_per_mol": 34.3, "changing_bonds_ang": ["O–H 1.21", "O–H 1.21"]}]}, "starts_in_the_search": 9887, "series": ["SiF₃ bound to another Si through O, in which what changes is the group that leaves", "SiF₃–OSi(OH)₂F with each etchant"], "structures_ang": {"the separate cluster": ["O -1.626 -0.254 -1.285", "Si -0.560 0.776 -0.657", "O 0.431 1.344 -1.794", "F -1.292 1.997 0.077", "O 0.223 -0.018 0.522", "Si 0.811 -1.156 1.448", "F -0.215 -2.343 1.649", "F 2.135 -1.773 0.841", "F 1.168 -0.588 2.879", "H -2.148 -0.030 -2.071", "H 1.074 2.046 -1.608"], "the reactants' complex": ["O 0.127 0.395 -2.255", "Si -1.129 1.086 -1.522", "O -2.249 0.108 -0.909", "F -1.877 1.948 -2.644", "O -0.626 2.159 -0.395", "Si 0.274 2.923 0.652", "F 0.226 4.480 0.315", "F 1.814 2.557 0.601", "F -0.251 2.831 2.142", "O -1.437 -1.594 0.945", "O 0.616 0.157 1.503", "O 0.207 -3.160 -0.521", "O 1.796 -0.901 -0.659", "H 0.811 -0.097 -1.715", "H -2.002 -0.555 -0.200", "H -2.084 -2.064 1.492", "H -0.154 -0.456 1.530", "H 1.537 -0.499 0.213", "H 1.009 0.125 2.387", "H 0.635 -3.902 -0.067", "H -0.902 -2.286 0.471", "H 2.753 -0.782 -0.751", "H 0.907 -2.473 -0.612"], "saddle 1": ["O 0.115 0.550 -2.436", "Si -1.055 1.200 -1.533", "O -2.246 0.206 -1.083", "F -1.753 2.305 -2.459", "O -0.420 1.958 -0.246", "Si 0.080 2.396 1.205", "F -0.809 2.004 2.475", "F 1.649 2.534 1.476", "F -0.267 3.982 1.185", "O -1.311 -1.444 0.810", "O 0.678 0.235 1.393", "O 0.231 -3.036 -0.710", "O 1.858 -0.798 -0.908", "H 0.831 0.044 -1.963", "H -2.030 -0.457 -0.372", "H -1.873 -1.886 1.465", "H -0.082 -0.410 1.330", "H 1.670 -0.401 -0.026", "H 1.130 0.037 2.230", "H 0.671 -3.783 -0.276", "H -0.815 -2.157 0.320", "H 2.815 -0.722 -1.045", "H 0.934 -2.356 -0.831"], "intermediate 1": ["O 0.630 -2.015 -1.691", "Si 0.661 -0.403 -1.780", "O 1.935 0.212 -0.990", "F 0.840 -0.087 -3.348", "O -0.730 0.280 -1.333", "Si -1.846 0.907 -0.324", "F -3.128 0.708 -1.367", "F -2.537 -0.091 0.759", "F -2.035 2.522 -0.352", "O 1.527 2.632 0.236", "O 0.391 -0.860 2.135", "O -0.482 -2.965 0.579", "O -0.609 1.234 1.027", "H 0.244 -2.431 -0.878", "H 1.879 1.116 -0.599", "H 2.158 2.909 0.921", "H 1.382 3.415 -0.319", "H 1.356 -0.844 2.041", "H 0.095 -1.649 1.620", "H -0.221 -3.857 0.862", "H -1.451 -2.989 0.520", "H 0.146 1.846 0.799", "H -0.205 0.410 1.483"], "saddle 2": ["O 0.244 -1.589 -3.108", "Si 0.574 -0.836 -1.710", "O 1.426 -1.786 -0.721", "F 1.486 0.408 -2.190", "O -0.686 -0.162 -0.965", "Si -2.093 -0.531 -0.186", "F -3.552 -0.012 -0.691", "F -2.077 -1.364 1.217", "F -2.285 -1.963 -1.051", "O 0.300 1.455 1.623", "O 1.365 -1.039 1.879", "O -1.895 1.010 0.721", "O 1.762 2.608 -0.283", "H -0.321 -2.377 -3.099", "H 1.448 -1.559 0.246", "H 0.842 1.909 0.912", "H 0.729 0.572 1.775", "H 2.221 -1.084 2.336", "H 0.771 -1.609 2.394", "H -2.582 1.223 1.372", "H -0.809 1.243 1.182", "H 1.729 2.028 -1.064", "H 1.404 3.457 -0.587"], "intermediate 2": ["O -0.787 -2.196 0.368", "Si 0.652 -1.916 -0.306", "O 0.393 -1.448 -1.855", "F 1.426 -3.324 -0.345", "O 1.571 -0.891 0.509", "Si 2.001 0.687 0.780", "F 0.971 0.780 2.149", "F 3.269 0.936 1.781", "F 3.063 0.715 -0.542", "O -1.572 -0.090 1.888", "O -1.712 0.310 -2.253", "O -1.489 1.610 -0.087", "O 1.087 1.926 0.094", "H -1.170 -1.504 0.964", "H 1.147 -1.229 -2.426", "H -2.216 -0.105 2.613", "H -0.713 0.199 2.269", "H -1.001 -0.371 -2.204", "H -2.544 -0.184 -2.322", "H -1.624 1.078 -0.972", "H -0.493 1.808 -0.017", "H -1.681 0.977 0.679", "H 1.424 2.230 -0.763"], "saddle 3": ["O 3.190 1.227 -0.340", "Si 1.781 0.733 0.281", "O 1.955 -0.543 1.255", "F 1.263 2.003 1.114", "O 0.585 0.462 -0.820", "Si 0.508 -0.889 -2.164", "F -0.150 0.270 -3.095", "F 2.134 -0.940 -2.001", "F 0.553 -1.956 -3.437", "O -2.159 0.717 1.971", "O -1.501 1.640 -0.454", "O -0.438 -1.839 -1.240", "O -0.568 -1.472 1.465", "H 3.676 0.640 -0.938", "H 1.102 -1.002 1.479", "H -2.173 1.388 -1.110", "H -3.098 0.554 2.160", "H -0.832 -2.258 1.967", "H -1.839 1.332 0.434", "H -0.410 1.022 -0.675", "H -0.553 -1.643 -0.280", "H -1.852 1.299 2.687", "H -1.175 -0.745 1.744"], "intermediate 3": ["O 3.218 1.213 -0.371", "Si 1.811 0.756 0.275", "O 1.961 -0.511 1.260", "F 1.316 2.049 1.085", "O 0.603 0.486 -0.823", "Si 0.500 -0.917 -2.183", "F -0.103 0.262 -3.117", "F 2.115 -0.982 -1.983", "F 0.529 -2.000 -3.434", "O -2.200 0.675 1.997", "O -1.529 1.675 -0.439", "O -0.480 -1.802 -1.240", "O -0.550 -1.446 1.457", "H 3.710 0.594 -0.932", "H 1.104 -0.966 1.477", "H -2.199 1.430 -1.097", "H -3.134 0.461 2.157", "H -0.796 -2.242 1.952", "H -1.866 1.345 0.434", "H -0.329 1.011 -0.685", "H -0.572 -1.604 -0.276", "H -1.941 1.249 2.737", "H -1.169 -0.733 1.749"], "saddle 4": ["O 3.132 1.293 -0.482", "Si 1.747 0.824 0.210", "O 1.973 -0.433 1.199", "F 1.274 2.116 1.038", "O 0.535 0.516 -0.851", "Si 0.420 -1.101 -2.295", "F -0.261 0.068 -3.160", "F 2.021 -0.998 -2.139", "F 0.430 -2.212 -3.492", "O -2.120 0.596 2.075", "O -1.764 1.514 -0.481", "O -0.444 -1.922 -1.219", "O -0.486 -1.497 1.427", "H 3.639 0.661 -1.015", "H 1.145 -0.933 1.425", "H -1.978 1.277 0.454", "H -3.024 0.393 2.364", "H -0.699 -2.301 1.926", "H -1.783 2.483 -0.520", "H -0.386 0.966 -0.714", "H -0.500 -1.684 -0.256", "H -1.755 1.171 2.768", "H -1.114 -0.799 1.738"], "the products' complex": ["O -3.281 -1.978 -1.454", "Si -2.273 -0.833 -0.900", "O -1.645 0.024 -2.123", "F -3.250 0.081 -0.008", "O -1.126 -1.367 0.122", "Si 2.160 0.227 -0.886", "F 3.643 -0.515 -0.540", "F 2.731 0.713 -2.338", "F 0.678 1.002 -1.229", "O 0.337 2.053 1.817", "O 1.338 -1.227 -0.783", "O 2.317 1.257 0.435", "O -0.792 -0.051 2.497", "H -2.947 -2.664 -2.053", "H -0.787 0.469 -1.945", "H -0.255 2.589 1.259", "H -0.177 -1.370 -0.205", "H 1.889 -1.997 -0.575", "H -1.656 0.101 2.913", "H 1.143 1.767 1.238", "H -0.187 1.167 2.108", "H -0.973 -0.576 1.677", "H 3.114 1.126 0.973"], "saddle 5": ["O 2.923 -0.974 0.202", "Si 2.069 0.400 0.236", "O 1.512 0.831 1.692", "F 2.992 1.623 -0.241", "O 0.836 0.243 -0.837", "Si 0.281 -1.214 -1.963", "F -0.675 -0.114 -2.679", "F 1.820 -1.247 -2.480", "F -0.155 -2.407 -3.038", "O -2.621 0.902 1.066", "O -0.806 2.005 -0.557", "O -0.254 -2.049 -0.668", "O -0.598 -0.820 1.789", "H 3.570 -1.158 0.901", "H 0.734 0.282 1.973", "H -1.547 1.646 0.009", "H -3.390 0.498 0.633", "H -0.820 -1.421 2.517", "H -1.203 2.284 -1.398", "H 0.042 1.073 -0.747", "H -0.321 -1.610 0.212", "H -2.990 1.493 1.744", "H -1.399 -0.265 1.634"]}, "run_times": ["search by a learned potential (OrbMol-v2) plus a model of solvation, 3 runs (11 to 23 atoms): 83 to 1,136 s each on 16 vCPUs (AMD EPYC, Intel Xeon).", "convergence of saddles, with the descents to their ends, by B3LYP-D4 in C-PCM water, in PySCF, 8 runs (23 atoms): 393 to 1,891 s each on 8 vCPUs (AMD EPYC, Intel Xeon).", "relaxation of the lowest candidates by B3LYP-D4 in C-PCM water, in PySCF, 6 runs (23 atoms): 43 to 740 s each on 8 vCPUs (AMD EPYC, Intel Xeon).", "vibrations by B3LYP-D4 in C-PCM water, in PySCF, 11 runs (11 to 23 atoms): 98 to 823 s each on 16 vCPUs (AMD EPYC).", "def2-TZVPD single points in PySCF, in four functionals in SMD water, and in ωB97M-V also in C-PCM and a vacuum, 19 runs (3 to 23 atoms): 18 to 1,189 s each on 4 vCPUs (AMD EPYC, Intel Xeon).", "relaxation of the lowest candidates by B3LYP-D4 in C-PCM water, in PySCF, 5 runs (3 to 12 atoms): 16 to 410 s each on 4 vCPUs (AMD EPYC).", "vibrations by B3LYP-D4 in C-PCM water, in PySCF, 4 runs (3 to 12 atoms): 7 to 235 s each on 4 vCPUs (AMD EPYC, Intel Xeon).", "search by a learned potential (OrbMol-v2) plus a model of solvation, 3 runs (3 to 8 atoms): 10 to 142 s each on 4 vCPUs (AMD EPYC)."]}